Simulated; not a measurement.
{"title": "Dissociative adsorption, on bare Al(111): Hf(NMe₂)₄ dissociates at its bond to NMe₂", "sort": "dissociative adsorption", "process": "Steps of this sort occur in chemical vapour and atomic layer deposition. These molecules and this surface are one of many combinations that were calculated for comparison, and need not be a working process.", "equation": "Hf(NMe₂)₄ → Hf(NMe₂)₃* + NMe₂*", "notation": "A star marks what is bound to the surface. NMe₂ is dimethylamido.", "surface": "bare Al(111)", "molecules": ["Hf(NMe₂)₄, tetrakis(dimethylamido)hafnium (TDMAH)"], "series": [{"series": "on several surfaces: Hf(NMe₂)₄ dissociates at its bond to NMe₂", "what_changes": "the surface", "here": "bare Al(111)"}, {"series": "on bare Al(111): M(NMe₂)₄ dissociates at its bond to NMe₂", "what_changes": "the central atom M", "here": "Hf"}, {"series": "on bare Al(111): HfL₄ dissociates at its bond to L", "what_changes": "the ligand L", "here": "NMe₂"}], "method": {"slab": "The slab was cut from the bulk crystal, with 4 atomic layers. The lowest 2 are held at the bulk's places. The cell has r²SCAN+rVV10's own lattice constants. For this record DFT relaxed all but the 32 held atoms of the slab's 64 (Al₆₄), in a periodic cell of 11.28 by 11.28 Å at 120° (1.10 nm²) that is 27.5 Å high.", "dft": "Plane-wave PAW DFT in our DFT code, with a cutoff of 510 eV (around which the plane waves fade out), a 3×3 mesh of k-points centred on Γ, Gaussian smearing of 0.2 eV and a dipole correction. Each gas is one molecule in a box, at the same cutoff. Structures were converged on r²SCAN+rVV10's own forces, to 0.03 eV/Å unless a doubt says otherwise, by our optimiser, in which a learned potential only chooses the next point. Each energy is then a single point with a search for lower electronic states, magnetic ones included. The values in rev-vdW-DF2 and RPBE are such single points on r²SCAN+rVV10's structures, and not those methods' own minima or saddles. RPBE has no dispersion term, so can put a state that dispersion binds, as it does a large adsorbed molecule, far too high.", "search": "Paths were searched with the potential PET-MAD (PET-MAD-S 1.6, learned from r²SCAN without spin), with D3(BJ) added. From 6 choices of reacting atoms it relaxed 224 poses with the bonds half made, tried to climb from 34 of them to saddles, and drove the bonds from 20 other starts, and found 8 paths, repeats included. The choices were of these sorts: over one Al atom; with the molecule's Hf brought to an Al atom bonded to nine Al, and its N to an Al atom bonded to nine Al; with only the ligand brought to an Al atom bonded to nine Al. A second learned potential made 187 further searches for saddles and relaxed 200 poses of the adsorbed gas. 8 of the lowest paths were then tried in DFT. The record gives one that runs downhill from the gas if there is one, and otherwise the lowest, preferring those without side reactions. Each saddle has a negative curvature in DFT, and was followed down on both sides. A lower path, or another reaction altogether, may exist. Any barrier between the gas and the path's start wasn't searched for in DFT.", "zero_point_terms": "They are harmonic, from the vibrations of 14 atoms at and around the reacting bonds, with all the others held. Each is for r²SCAN+rVV10's own states, and needn't suit a method whose value is between others. None is given for a value whose free molecule isn't wholly among those atoms.", "warnings": "The optimiser's points go through the program's interface for dynamics, which can warn of a trajectory's energy whenever the search jumps to an unrelated structure. A real change of electronic state at a given structure shows against its single point, and is then listed as a doubt."}, "known_errors": ["This sort of step missed our check against measurements. Against 10 barriers from the gas to the dissociation of H₂, CH₄ and NH₃ on elemental metals, derived from experiments, r²SCAN+rVV10 was off by 0.34 eV on average (55% of their mean size), and too low in 9. Of 24 differences over 0.3 eV between those cases, r²SCAN+rVV10 had the right sign in 24, and was off by 0.26 eV (35%) on average. Most of the references are for a rigid face, where ours relaxes. That of H₂ on Ru is on the way in from the gas, where ours is a later saddle. No precursor was checked.", "In 97 random steps of this kind, searched with one potential, a second search with twice the tries found a path more than 0.1 eV lower, or one with no barrier, in 16, where barriers averaged 0.9 eV. Three slower ones hadn't ended, and neither search can find a mechanism that wasn't among its routes.", "On our structures, mostly of non-metals, VASP's single points repeated 133 of r²SCAN+rVV10's barriers to 0.008 eV on average (1% of their mean size), and 159 reaction energies to 0.012 eV (1%). A finer k-mesh moved such values by under 0.01 eV on average (under 1%), and by 0.17 eV at most.", "Energies are electronic ones, extrapolated to no smearing, with no zero-point, thermal or entropy terms and no spin–orbit coupling. They hold for this slab and coverage, and the slab's size wasn't varied for this case."], "doubts": ["Some of these results are doubtful; see the notes after them."], "reacting_bonds": {"site_and_mechanism": "with only the ligand brought to an Al atom bonded to nine Al", "bonds_to_break": ["Hf65–N67"], "pairs_that_the_search_drew_together": ["N67–Al51"]}, "outcome": "One saddle was found on the path.", "values": [{"quantity": "barrier, for a part of the step", "definition": "The energy of the saddle less that of the adsorbed complex. The path itself starts 0.28 eV above the latter, and no barrier between those two was calculated.", "eV": {"r²SCAN+rVV10": 0.8, "rev-vdW-DF2": 0.69, "RPBE": 0.58}, "agreement": "The slab's 2 methods with dispersion span 0.11 eV, or 14% of r²SCAN+rVV10's value.", "zero_point_term_to_add_eV": {"r²SCAN+rVV10": -0.06}}, {"quantity": "saddle's energy from the gas, for a part of the step", "definition": "The energy of the saddle less that of the reactants apart. It's negative where the saddle lies below the gas's level.", "eV": {"r²SCAN+rVV10": -1.03, "rev-vdW-DF2": -1.07, "RPBE": 1.14}, "agreement": "The slab's 2 methods with dispersion agree on the sign, and span 0.04 eV, or 4% of r²SCAN+rVV10's value. RPBE, without dispersion, has the opposite sign to r²SCAN+rVV10."}, {"quantity": "reverse barrier, for a part of the step", "definition": "The energy of the saddle less that of the path's end.", "eV": {"r²SCAN+rVV10": 0.14, "rev-vdW-DF2": 0.13, "RPBE": 0.04}, "agreement": "The slab's 2 methods with dispersion span 0.01 eV, or 7% of r²SCAN+rVV10's value.", "zero_point_term_to_add_eV": {"r²SCAN+rVV10": -0.02}}, {"quantity": "largest rise", "definition": "Each method's own largest rise from one state to a later one, between the reactants and the products, among the states that it calculated. In r²SCAN+rVV10 it's from the adsorbed complex to the saddle.", "eV": {"r²SCAN+rVV10": 0.8, "rev-vdW-DF2": 0.69, "RPBE": 1.14}, "agreement": "The slab's 2 methods with dispersion span 0.11 eV, or 14% of r²SCAN+rVV10's value.", "zero_point_term_to_add_eV": {"r²SCAN+rVV10": -0.06}}, {"quantity": "adsorption energy", "definition": "The energy of the adsorbed complex less that of the reactants apart. It's negative where the gas binds, before it reacts. Only places near the reacting sites were searched.", "eV": {"r²SCAN+rVV10": -1.82, "rev-vdW-DF2": -1.76, "RPBE": 0.57}, "agreement": "The slab's 2 methods with dispersion agree on the sign, and span 0.06 eV, or 3% of r²SCAN+rVV10's value. RPBE, without dispersion, has the opposite sign to r²SCAN+rVV10."}, {"quantity": "reaction energy", "definition": "The energy of the path's end less that of the reactants apart. It's negative where the step releases energy. The product is the minimum in which this path ends, and may not be the lowest.", "eV": {"r²SCAN+rVV10": -1.16, "rev-vdW-DF2": -1.21, "RPBE": 1.1}, "agreement": "The slab's 2 methods with dispersion agree on the sign, and span 0.05 eV, or 4% of r²SCAN+rVV10's value. RPBE, without dispersion, has the opposite sign to r²SCAN+rVV10."}, {"quantity": "reaction energy to the lowest product found", "definition": "The same equation's energy, to the lowest product of a separate search over sites and conformers, which a learned potential proposed and DFT relaxed. No path to that product was calculated. This case's series take this value. Its route or site, before it relaxed: with the molecule's Hf brought to an Al atom bonded to nine Al, and its N to an Al atom bonded to nine Al. In it Al52 is bonded to N76, Al51, Al49, Al56, Al63, Al64 and Al53; Hf65 is bonded to N67, N85, N94, C68, Al54, Al55, Al50 and Al59; N76 is bonded to C75, C77 and Al52.", "eV": {"r²SCAN+rVV10": -1.32, "rev-vdW-DF2": -1.4, "RPBE": 0.76}, "agreement": "The slab's 2 methods with dispersion agree on the sign, and span 0.08 eV, or 6% of r²SCAN+rVV10's value. RPBE, without dispersion, has the opposite sign to r²SCAN+rVV10."}], "notes": ["Where two minima follow each other on the path, the saddle between them wasn't located. They can differ in conformation or in bonding.", "No rate is given, since the barrier or the vibrations that were calculated don't support one."], "states": {"about": "All of these are r²SCAN+rVV10's, unless a key names another method. An atom's number is its place in the cell, and a bonded neighbour is any atom within about 1.3 times the sum of the covalent radii, which at a saddle can be a mere contact. Energies count from the surface before the step, with any arriving gas far away. An imaginary wavenumber is from DFT's curvature along a direction that the optimiser's model gave, so its size is a lower limit. Bader's charges are left out where their basins were doubtful, and on a slab with covalent bonds between like atoms, where their signs can mislead. Löwdin's are on another scale, and are too positive by the electrons that their orbitals miss, as their mean shows. Where a molecule has no bound empty level, its LUMO is a state of its box. The dipole is the whole cell's, and is positive where its positive end is on top.", "in_order": [{"state": "the surface before the step", "is": "a minimum", "bonded_neighbours_Å": {"Al51": "9 Al at 2.82 to 2.83"}, "loewdin_charges_e": {"Al51": 0.05, "mean of all atoms": 0.05}, "work_function_eV": 4.14, "dipole_e_Å": 0.0}, {"state": "the arriving gas", "is": "a molecule of HfC₈H₂₄N₄", "lengths_Å": {"Hf65–N67": 2.03}, "bonded_neighbours_Å": {"Hf65": "N94 2.03, N67 2.03, N76 2.03, N85 2.04", "N67": "C68 1.44, C66 1.45, Hf65 2.03"}, "bader_charges_e": {"Hf65": 2.4, "N67": -1.27}, "loewdin_charges_e": {"Hf65": 1.31, "N67": -0.43, "mean of all atoms": 0.04}, "homo_lumo_gap_eV": {"r²SCAN+rVV10": 4.44}}, {"state": "the adsorbed complex", "is": "a minimum off the path, the lowest that was found with the gas whole, which may lie at another site", "energy_eV": -1.82, "lengths_Å": {"Hf65–N67": 2.35, "N67–Al52": 1.99, "N76–Al62": 1.99}, "bonded_neighbours_Å": {"Al52": "N67 1.99, Al51 2.84, Al63 2.85, Al53 2.88, Al49 2.89, Al64 2.89, Al56 2.89, Al35 3.14, Hf65 3.32", "Al62": "N76 1.99, Al63 2.85, Al51 2.86, Al57 2.88, Al61 2.88, Al50 2.88, Al58 2.89, Hf65 3.31", "Hf65": "N94 2.03, N85 2.03, N76 2.34, N67 2.35, Al51 3.11, Al63 3.12, Al62 3.31, Al52 3.32", "N67": "C68 1.47, C66 1.48, Al52 1.99, Hf65 2.35", "N76": "C75 1.47, C77 1.48, Al62 1.99, Hf65 2.34"}, "loewdin_charges_e": {"Al52": 0.29, "Al62": 0.29, "Hf65": 1.28, "N67": -0.45, "N76": -0.45, "mean of all atoms": 0.04}, "work_function_eV": 2.88, "dipole_e_Å": 0.75, "other_bonds_since_the_reactants": "Al51–Hf65, Al52–Hf65, Al52–N67, Al62–Hf65, Al62–N76 and Al63–Hf65 formed"}, {"state": "the path's start", "is": "a minimum", "energy_eV": -1.54, "lengths_Å": {"Hf65–N67": 2.4, "N67–Al51": 1.99}, "other_bonds_since_the_reactants": "Al51–Hf65, Al56–Hf65, Al57–Hf65 and Al57–N94 formed"}, {"state": "intermediate 1", "is": "a minimum", "energy_eV": -1.08, "lengths_Å": {"Hf65–N67": 3.93, "N67–Al51": 1.84}, "other_bonds_since_the_reactants": "Al53–Hf65, Al56–Hf65, Al57–Hf65 and Al57–N94 formed"}, {"state": "the saddle", "is": "a saddle", "energy_eV": -1.03, "lengths_Å": {"Hf65–N67": 4.49, "N67–Al51": 1.9}, "imaginary_wavenumber_per_cm": 74, "bonded_neighbours_Å": {"Al51": "N67 1.90, Al62 2.79, Al56 2.86, Al55 2.86, Al50 2.86, Al52 2.88, Al63 2.92, Al34 3.11", "Hf65": "N76 2.02, N85 2.04, N94 2.21, C75 2.86, Al56 2.86, Al53 3.09, Al57 3.14", "N67": "C66 1.45, C68 1.45, Al51 1.90"}, "loewdin_charges_e": {"Al51": 0.35, "Hf65": 1.15, "N67": -0.43, "mean of all atoms": 0.04}, "work_function_eV": 2.9, "dipole_e_Å": 0.74, "other_bonds_since_the_reactants": "Al53–Hf65, Al56–Hf65, Al57–Hf65 and Al57–N94 formed"}, {"state": "the path's end", "is": "a minimum", "energy_eV": -1.16, "lengths_Å": {"Hf65–N67": 4.8, "N67–Al51": 2.07}, "bonded_neighbours_Å": {"Al51": "N67 2.07, 9 Al at 2.72 to 3.08", "Hf65": "N76 2.02, N85 2.05, N94 2.23, Al56 2.86, Al53 3.08, Al57 3.19, Al52 3.32, C75 2.86", "N67": "C66 1.47, C68 1.48, Al51 2.07, Al62 2.09"}, "loewdin_charges_e": {"Al51": 0.28, "Hf65": 1.13, "N67": -0.43, "mean of all atoms": 0.04}, "work_function_eV": 2.78, "dipole_e_Å": 0.82, "other_bonds_since_the_reactants": "Al52–Hf65, Al53–Hf65, Al56–Hf65, Al57–Hf65, Al57–N94 and Al62–N67 formed"}]}, "structures": {"about": "Positions in Å of the reacting groups and the atoms that hold them, with the vacuum along +z. The slab is periodic in its plane, so two bonded atoms may be printed a cell apart. The minima and saddles are r²SCAN+rVV10's.", "the path's start": "Al51 2.89 1.74 13.47; Al52 1.40 4.08 12.83; Al53 2.80 6.51 12.86; Al56 4.22 4.08 12.77; Al57 5.59 6.40 13.47; Al62 7.06 8.95 12.93; Hf65 4.23 4.07 15.65; C66 3.78 0.88 16.07; N67 3.05 2.00 15.44; C68 1.73 2.04 16.09; H69 3.82 1.01 17.15; H70 3.28 -0.08 15.86; H71 4.80 0.81 15.68; H72 1.22 1.06 16.00; H73 1.08 2.79 15.63; H74 1.83 2.28 17.16; C75 3.13 5.33 18.19; N76 2.82 4.92 16.83; C77 1.46 5.30 16.51; H78 2.55 4.75 18.93; H79 4.19 5.21 18.42; H80 2.88 6.39 18.35; H81 1.20 5.00 15.49; H82 1.33 6.39 16.57; H83 0.74 4.83 17.19; C84 5.34 2.85 18.22; N85 5.63 3.23 16.85; C86 6.98 2.83 16.51; H87 4.28 2.98 18.46; H88 5.92 3.44 18.94; H89 5.58 1.80 18.39; H90 7.23 3.10 15.48; H91 7.72 3.30 17.17; H92 7.10 1.74 16.60; C93 6.77 6.09 16.09; N94 5.45 6.13 15.43; C95 4.72 7.26 16.06; H96 7.41 5.33 15.63; H97 7.28 7.06 15.99; H98 6.67 5.86 17.15; H99 3.70 7.32 15.67; H100 4.68 7.13 17.14; H101 5.23 8.21 15.85", "the saddle": "Al51 2.83 1.56 13.34; Al52 1.46 4.07 12.99; Al53 2.81 6.53 12.91; Al56 4.26 3.99 12.86; Al57 5.61 6.52 13.39; Al62 7.05 8.97 12.95; Hf65 3.75 5.06 15.46; C66 3.26 0.10 15.88; N67 2.34 0.82 15.02; C68 1.35 1.48 15.87; H69 3.76 0.77 16.59; H70 2.74 -0.67 16.47; H71 4.04 -0.40 15.30; H72 0.90 0.77 16.58; H73 0.55 1.92 15.27; H74 1.80 2.29 16.46; C75 2.67 6.37 17.76; N76 2.19 5.76 16.53; C77 0.75 5.88 16.42; H78 2.18 5.93 18.64; H79 3.75 6.21 17.89; H80 2.49 7.46 17.78; H81 0.39 5.35 15.54; H82 0.44 6.93 16.34; H83 0.26 5.45 17.31; C84 3.99 3.33 18.04; N85 4.52 3.65 16.72; C86 5.76 2.92 16.50; H87 3.02 3.79 18.19; H88 4.67 3.68 18.83; H89 3.88 2.25 18.17; H90 6.17 3.12 15.51; H91 6.52 3.20 17.25; H92 5.61 1.84 16.58; C93 6.67 6.09 16.12; N94 5.43 6.51 15.44; C95 5.06 7.83 15.99; H96 7.05 5.16 15.70; H97 7.45 6.85 15.99; H98 6.50 5.95 17.20; H99 4.07 8.14 15.63; H100 5.04 7.80 17.08; H101 5.78 8.59 15.68", "the path's end": "Al51 2.84 1.54 13.20; Al52 1.48 4.06 13.03; Al53 2.81 6.52 12.90; Al56 4.28 3.97 12.82; Al57 5.58 6.48 13.46; Al62 7.06 8.98 13.21; Hf65 3.60 4.93 15.42; C66 3.10 -0.18 15.68; N67 2.11 0.41 14.77; C68 1.17 1.13 15.65; H69 3.61 0.60 16.26; H70 2.62 -0.88 16.37; H71 3.87 -0.74 15.13; H72 0.83 0.49 16.47; H73 0.28 1.47 15.11; H74 1.64 2.02 16.09; C75 2.56 6.15 17.79; N76 2.06 5.66 16.52; C77 0.64 5.90 16.40; H78 2.03 5.68 18.64; H79 3.62 5.91 17.92; H80 2.44 7.24 17.89; H81 0.24 5.45 15.49; H82 0.41 6.98 16.38; H83 0.10 5.47 17.26; C84 3.67 3.06 17.91; N85 4.28 3.45 16.65; C86 5.54 2.74 16.48; H87 2.68 3.51 18.02; H88 4.29 3.36 18.77; H89 3.54 1.97 17.97; H90 6.00 2.97 15.53; H91 6.25 2.99 17.28; H92 5.40 1.65 16.51; C93 6.53 5.89 16.19; N94 5.32 6.35 15.49; C95 4.93 7.64 16.08; H96 6.91 4.97 15.74; H97 7.32 6.65 16.13; H98 6.31 5.70 17.25; H99 3.97 7.98 15.70; H100 4.87 7.57 17.17; H101 5.68 8.41 15.84"}, "notes_on_the_results": {"doubts": ["Hf65–N67 parted between the path's start and intermediate 1, where no saddle was located, so the saddles given are those of other parts of the step.", "Intermediate 1 lies 0.46 eV above the path's start. No path up to it was converged, so a higher saddle may lie there.", "In the saddle the molecule comes within 2.3 Å of its periodic image, so the values are those of a crowded layer.", "At the saddle none of the step's own bonds is clearly forming or breaking: each is either well beyond a bond's length or little changed by the unstable mode, in which N67 moves most. So it's either a very loose saddle or that of another motion on the way, such as a group's turning. Values that rest on it are this path's, and a better path may lie lower."]}, "run_times": ["search for the step's paths with the learned potential PET-MAD and D3(BJ) (101 atoms): 4,135 s on 16 vCPUs (AMD EPYC).", "first guesses at the step's saddles with the learned potential PET-MAD and D3(BJ) (101 atoms): 357 s on 16 vCPUs (AMD EPYC).", "searches for saddles and their ends with a learned potential, and not DFT, 3 runs (101 atoms): 42 to 480 s each on one shared H100.", "turning groups about their bonds, with no energies: 2 s on 4 vCPUs (Intel Xeon).", "relaxations with a learned potential, and not DFT, 2 runs (101 atoms): 48 to 132 s each on one shared H100.", "checks of the proposed structures with the learned potential PET-MAD and D3(BJ), 2 runs (101 atoms): 33 to 104 s each on 8 vCPUs (AMD EPYC).", "r²SCAN+rVV10 relaxation in our DFT code, with the learned potential PET-MAD choosing the steps, 9 runs (64 to 101 atoms): 28 to 1,259 s each on 16 vCPUs (AMD EPYC, AMD EPYC 9755, Intel Xeon, Intel Xeon 6975P-C).", "r²SCAN+rVV10 single point in our DFT code, with a search for lower electronic states, 13 runs (64 to 101 atoms): 184 to 1,709 s each on 16 vCPUs (AMD EPYC, AMD EPYC 9755, Intel Xeon, Intel Xeon 6975P-C).", "r²SCAN+rVV10 relaxation of a molecule in our DFT code, with the learned potential PET-MAD choosing the steps (37 atoms): 147 s on 16 vCPUs (AMD EPYC).", "r²SCAN+rVV10 single point of a molecule in our DFT code, with a search for lower electronic states (37 atoms): 45 s on 16 vCPUs (AMD EPYC).", "r²SCAN+rVV10 search for saddles and their ends in our DFT code, with the learned potential PET-MAD choosing the steps (101 atoms): 4,187 s on 16 vCPUs (AMD EPYC).", "search for the lowest product with the learned potential PET-MAD and D3(BJ) (101 atoms): 544 s on 16 vCPUs (AMD EPYC).", "rev-vdW-DF2 single point in our DFT code, with a search for lower electronic states, 2 runs (64 to 101 atoms): 114 to 240 s each on 16 vCPUs (AMD EPYC, Intel Xeon).", "RPBE single point in our DFT code, with a search for lower electronic states, 2 runs (64 to 101 atoms): 111 to 665 s each on 16 vCPUs (Intel Xeon).", "rev-vdW-DF2 single point of a molecule in our DFT code, with a search for lower electronic states (37 atoms): 27 s on 16 vCPUs (AMD EPYC).", "RPBE single point of a molecule in our DFT code, with a search for lower electronic states (37 atoms): 30 s on 16 vCPUs (Intel Xeon).", "rev-vdW-DF2 single points on 3 structures in our DFT code, with a search for lower electronic states (101 atoms): 626 s on 16 vCPUs (Intel Xeon).", "RPBE single points on 3 structures in our DFT code, with a search for lower electronic states (101 atoms): 274 s on 16 vCPUs (AMD EPYC).", "r²SCAN+rVV10 force constants by finite differences in our DFT code, 5 runs (37 to 101 atoms): 80 to 5,124 s each on 16 vCPUs (AMD EPYC, AMD EPYC 9755, Intel Xeon)."]}